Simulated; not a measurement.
{"formula": "ScHfZn2", "space_group": "P4/mmm", "property": "Bader charges", "method": {"name": "r²SCAN, with Bader's analysis of the density", "program": "our DFT code", "known_error": "In our tests on over 100 crystals, our DFT code's and VASP's mean charges of an element differed by 0.01 e in the median, and by about 0.3 e at most, in perchlorates, where our DFT code's match a calculation with all the electrons."}, "notes": ["A Bader charge is not an oxidation state: in a salt it's usually smaller, and in an alloy it also counts how the atoms share the space.", "Our own script averages the atoms' charges, and gives any maximum of the density on a bond between two like atoms of a non-metal or metalloid to those atoms.", "Electrons between the atoms, as in an electride, count as an atom's unless the density has a maximum there.", "The values leave out spin–orbit coupling."], "caution": "The crystal's structure or ground state is in some doubt; see the notes after the results.", "values": {"mean_charges_e": {"Sc": 1.42, "Hf": 1.07, "Zn": -1.25}, "mean_basin_volumes_Å3": {"Sc": 11.9, "Hf": 17.5, "Zn": 21.3}}, "structure": {"cell": {"a": 4.683, "c": 3.286}, "sites": [["Sc", "1a", 0, 0, 0], ["Hf", "1c", 0.5, 0.5, 0], ["Zn", "2e", 0, 0.5, 0.5]], "relaxed_in": "r²SCAN", "starting_structure": "a calculated one from the Alexandria database"}, "ground_state": {"method": "r²SCAN", "program": "our DFT code", "energy_above_hull_meV_per_atom": 29, "magnetic_order": "antiferromagnetic", "kind_of_order_is_decided_in_this_method": false}, "notes_on_the_results": {"notes": ["The remaining notes are on the crystal's structure and ground state.", "The magnetic order is undecided, since the lowest states are too close to rank with confidence. DFT often gives a metal weak moments that the real one lacks, so this one's may not be real."]}, "run_times": {"this_property": ["Our DFT code, r²SCAN single point with Bader charges (8 atoms, 1,372 k-points, spin-polarised): 33 s on 16 vCPUs (Intel Xeon)."]}}